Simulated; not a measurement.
{"material": "amorphous Si₀.₈Ga₀.₂O₁.₃₈N₀.₃₅ on 4H-SiC", "family": "amorphous insulators on GaN and silicon carbide", "design": {"channel": "4H-SiC", "host": "Si", "guest": "Ga", "share": 0.2, "nitrogen": 0.2}, "what": "one cell of amorphous Si₀.₈Ga₀.₂O₁.₃₈N₀.₃₅", "formula": "Ga9N15O61Si35", "method": "Quenched from the melt with the learned potential PET-MAD, which also gave the vibrations, and relaxed with its cell in r²SCAN (our DFT code). The gap with vibrations is from one snapshot, so its difference from the gap at rest is noisy. A gap is at Γ. It passes over one filled level for every 20 anions, and up to as many empty ones that are spread over fewer than ten atoms. The optical permittivity is from r²SCAN in VASP.", "check_against_measurements": {"summary": "Barriers for holes were compared with 18 photoemission values from three groups, mostly of simple oxides on GaN. A change of insulator within one group's values was 0.63 eV off, against 1.03 eV for predicting no change, but among the metal oxides alone it was hardly better than predicting no change. Barriers for electrons failed the same check (1.6 eV off, no better than no change), and oxynitrides, the interface's own dipole and the other properties are unchecked.", "properties": {"barrier for holes": {"bar": "missed, with an error in a change of 0.63 eV, where 0.5 was allowed and predicting no change gives 1.03", "least_change_taken_as_resolved": "0.65 eV"}}, "failed": {"barrier for electrons": "an error in a change of 1.63 eV, against a bar of 0.50 and 1.60 for predicting no change"}}, "known_limit": "Against 12 measured cases on GaN and SiC, ten of this method's conduction edges were within about 0.8 eV, as often high as low. MgO's was about 3 eV too low, and that of an oxide of Al and Ti 1.5 eV too high. So a change in the barrier for electrons between insulators was no better than predicting none.", "caveats": ["By our own rule, a cell is partly crystallised if its cations' strongest Bragg peak is over half a perfect crystal's. Glassy ones have 0.15 to 0.4 of it, and some lie between.", "The hybrid's gaps of these glasses can miss those of real films by about 2 eV either way. Silica's is 9.9 eV against a measured 8.9 (Afanas'ev and Stesmans, 2000), and MgO's barriers on GaN are 2.3 eV for holes and 0.1 for electrons, against a measured 1.2 and 2.8 (Supardan and colleagues, 2019)."], "quench_ps": 13.8, "partly_crystallised": false, "density_g_cm3": 2.55, "optical_permittivity_zz": 2.449, "gap_ev": {"r2scan": 3.768, "hse06": 4.785, "dielectric_dependent_pbe0": 7.012, "dielectric_dependent_pbe0_with_vibrations": 6.74}, "cations": {"Ga": {"anions_around": 4.111, "median_bond_angstrom": 1.871}, "Si": {"anions_around": 4.0, "median_bond_angstrom": 1.635}}, "largest_force_left_ev_angstrom": 0.036, "structure_from_learned_potential": {"lattice_angstrom": [[12.256, 0.0, 0.0], [0.0, 12.256, 0.0], [0.0, 0.0, 12.256]], "sites_fractional": [["O", 0.2377, 0.982, 0.3507], ["Si", 0.2628, 0.1906, 0.0749], ["Si", 0.473, 0.6902, 0.0339], ["Ga", 0.9211, 0.2762, 0.172], ["Si", 0.4783, 0.8313, 0.8451], ["O", 0.9821, 0.1571, 0.2441], ["O", 0.6919, 0.2706, 0.5927], ["O", 0.852, 0.063, 0.9572], ["O", 0.3847, 0.4203, 0.44], ["Si", 0.0589, 0.8458, 0.8265], ["N", 0.972, 0.4053, 0.2393], ["Si", 0.2884, 0.0922, 0.2997], ["O", 0.0252, 0.3877, 0.6484], ["N", 0.8409, 0.3593, 0.4826], ["Si", 0.7376, 0.3972, 0.5585], ["Si", 0.6089, 0.6559, 0.7029], ["O", 0.9976, 0.9593, 0.8472], ["Si", 0.27, 0.6174, 0.1813], ["N", 0.0429, 0.2476, 0.4347], ["Si", 0.4185, 0.4936, 0.9246], ["O", 0.8233, 0.9527, 0.2141], ["N", 0.1606, 0.4179, 0.3624], ["O", 0.1602, 0.5679, 0.52], ["O", 0.6563, 0.0707, 0.8843], ["O", 0.7138, 0.8891, 0.9887], ["N", 0.92, 0.5227, 0.8078], ["Si", 0.0496, 0.2692, 0.9588], ["O", 0.4454, 0.624, 0.9217], ["Si", 0.5865, 0.2441, 0.678], ["N", 0.1969, 0.4955, 0.1465], ["O", 0.7311, 0.4376, 0.8888], ["O", 0.6537, 0.6732, 0.5735], ["Si", 0.1782, 0.2939, 0.4227], ["O", 0.1592, 0.8797, 0.7288], ["O", 0.4603, 0.1479, 0.8498], ["O", 0.512, 0.9473, 0.7927], ["O", 0.421, 0.0843, 0.302], ["O", 0.2461, 0.1072, 0.1738], ["Si", 0.0883, 0.7278, 0.033], ["Si", 0.1858, 0.5543, 0.3914], ["O", 0.1426, 0.8462, 0.4972], ["O", 0.2916, 0.4799, 0.6695], ["Si", 0.5397, 0.1409, 0.3113], ["Si", 0.4209, 0.5137, 0.3505], ["Si", 0.9778, 0.1328, 0.3727], ["O", 0.2083, 0.2872, 0.5568], ["Ga", 0.4904, 0.3581, 0.1339], ["Ga", 0.2635, 0.4119, 0.044], ["Si", 0.616, 0.8246, 0.0559], ["O", 0.5147, 0.4304, 0.8626], ["O", 0.6334, 0.2775, 0.7971], ["O", 0.4866, 0.4456, 0.2583], ["O", 0.6867, 0.0795, 0.0938], ["Ga", 0.051, 0.2525, 0.5953], ["O", 0.6299, 0.4544, 0.5009], ["N", 0.0551, 0.8486, 0.2948], ["Si", 0.0089, 0.6308, 0.8286], ["Ga", 0.9515, 0.3736, 0.3864], ["O", 0.554, 0.2189, 0.4127], ["O", 0.522, 0.5624, 0.6553], ["O", 0.2881, 0.1267, 0.9646], ["O", 0.3463, 0.8333, 0.827], ["Ga", 0.4915, 0.3295, 0.4829], ["Ga", 0.3251, 0.3355, 0.6638], ["O", 0.6174, 0.8897, 0.1714], ["Si", 0.3285, 0.1509, 0.841], ["Si", 0.6674, 0.2233, 0.1173], ["N", 0.1818, 0.7162, 0.1403], ["O", 0.4272, 0.4673, 0.0541], ["O", 0.7732, 0.2561, 0.181], ["O", 0.162, 0.2778, 0.039], ["O", 0.6013, 0.6928, 0.0824], ["O", 0.5009, 0.5972, 0.4227], ["Si", 0.7823, 0.5109, 0.7912], ["O", 0.9449, 0.2957, 0.0281], ["Si", 0.7001, 0.9865, 0.2083], ["Si", 0.1206, 0.9242, 0.3866], ["N", 0.4962, 0.823, 0.9821], ["O", 0.9367, 0.1731, 0.6428], ["O", 0.2555, 0.2049, 0.3622], ["O", 0.0609, 0.6226, 0.9515], ["O", 0.2904, 0.0454, 0.7715], ["Si", 0.2046, 0.8174, 0.6068], ["O", 0.0457, 0.0285, 0.4175], ["Si", 0.0711, 0.7254, 0.2309], ["Ga", 0.9603, 0.8971, 0.1733], ["O", 0.7615, 0.4556, 0.6722], ["Si", 0.6226, 0.3613, 0.8994], ["N", 0.4715, 0.3003, 0.6289], ["Si", 0.2012, 0.568, 0.646], ["O", 0.8541, 0.1264, 0.4187], ["O", 0.5435, 0.7506, 0.7639], ["O", 0.0496, 0.1451, 0.9175], ["O", 0.3165, 0.8897, 0.6187], ["Si", 0.7326, 0.0199, 0.9746], ["O", 0.0661, 0.3549, 0.8596], ["O", 0.2296, 0.6976, 0.653], ["Si", 0.5719, 0.575, 0.5301], ["O", 0.7088, 0.622, 0.7831], ["O", 0.6386, 0.0526, 0.3034], ["O", 0.5876, 0.1109, 0.6823], ["N", 0.6069, 0.3075, 0.0274], ["Si", 0.0939, 0.4708, 0.2414], ["O", 0.2816, 0.2564, 0.7829], ["N", 0.3052, 0.5921, 0.3208], ["Ga", 0.8373, 0.2088, 0.5387], ["O", 0.294, 0.4571, 0.9038], ["O", 0.1076, 0.5497, 0.7493], ["Si", 0.9828, 0.036, 0.9534], ["O", 0.1239, 0.8199, 0.941], ["O", 0.5581, 0.2163, 0.1998], ["O", 0.0162, 0.9899, 0.0696], ["Si", 0.2923, 0.9202, 0.7461], ["O", 0.3496, 0.286, 0.1052], ["Si", 0.5546, 0.0689, 0.8025], ["Si", 0.0235, 0.4372, 0.7665], ["N", 0.9898, 0.7473, 0.7702], ["O", 0.3865, 0.6595, 0.1272], ["N", 0.0824, 0.6027, 0.306], ["N", 0.9809, 0.7502, 0.1218]]}, "structure_after_r2scan": {"lattice_angstrom": [[12.103, 0.043, 0.11], [0.043, 12.437, 0.429], [0.11, 0.429, 12.115]], "sites_fractional": [["O", 0.225, 0.9837, 0.3611], ["Si", 0.2624, 0.1887, 0.0747], ["Si", 0.4847, 0.6887, 0.029], ["Ga", 0.9204, 0.2735, 0.1786], ["Si", 0.4846, 0.8362, 0.8316], ["O", 0.9784, 0.1545, 0.2584], ["O", 0.6928, 0.2926, 0.5874], ["O", 0.8486, 0.073, 0.9388], ["O", 0.3717, 0.3991, 0.4357], ["Si", 0.0521, 0.851, 0.824], ["N", 0.9773, 0.3974, 0.2348], ["Si", 0.2823, 0.0904, 0.3062], ["O", 0.0376, 0.3963, 0.6501], ["N", 0.8619, 0.3648, 0.49], ["Si", 0.7551, 0.4142, 0.554], ["Si", 0.6067, 0.6646, 0.6871], ["O", 0.9994, 0.9678, 0.8393], ["Si", 0.2728, 0.6108, 0.1752], ["N", 0.0501, 0.2316, 0.4479], ["Si", 0.4212, 0.4982, 0.9252], ["O", 0.8184, 0.9384, 0.2211], ["N", 0.1473, 0.4135, 0.3751], ["O", 0.1645, 0.5768, 0.5189], ["O", 0.64, 0.072, 0.8966], ["O", 0.7239, 0.8944, 0.9929], ["N", 0.9209, 0.5309, 0.8062], ["Si", 0.0478, 0.2676, 0.9577], ["O", 0.4632, 0.6226, 0.9203], ["Si", 0.5931, 0.2574, 0.6797], ["N", 0.1992, 0.4923, 0.1446], ["O", 0.7248, 0.4495, 0.887], ["O", 0.6362, 0.6947, 0.5531], ["Si", 0.1828, 0.2851, 0.4323], ["O", 0.1572, 0.8786, 0.725], ["O", 0.4523, 0.1378, 0.8326], ["O", 0.53, 0.9482, 0.7734], ["O", 0.4148, 0.0702, 0.3013], ["O", 0.2356, 0.111, 0.1817], ["Si", 0.0854, 0.7266, 0.0314], ["Si", 0.1812, 0.548, 0.3924], ["O", 0.1377, 0.8363, 0.4998], ["O", 0.2971, 0.4841, 0.6672], ["Si", 0.5343, 0.1229, 0.3163], ["Si", 0.4184, 0.4981, 0.35], ["Si", 0.9728, 0.1272, 0.3896], ["O", 0.2135, 0.2824, 0.5666], ["Ga", 0.4912, 0.3519, 0.1361], ["Ga", 0.2616, 0.4097, 0.0424], ["Si", 0.6199, 0.8269, 0.0542], ["O", 0.5094, 0.4277, 0.8617], ["O", 0.6376, 0.2857, 0.7991], ["O", 0.4891, 0.4326, 0.2612], ["O", 0.6934, 0.0791, 0.0984], ["Ga", 0.05, 0.2581, 0.6094], ["O", 0.6684, 0.4902, 0.4861], ["N", 0.0572, 0.8426, 0.2926], ["Si", 0.0075, 0.6363, 0.829], ["Ga", 0.9725, 0.3707, 0.3895], ["O", 0.539, 0.189, 0.4235], ["O", 0.5365, 0.558, 0.6514], ["O", 0.2897, 0.1203, 0.9705], ["O", 0.3503, 0.8475, 0.8234], ["Ga", 0.4678, 0.2959, 0.4815], ["Ga", 0.3241, 0.3409, 0.6692], ["O", 0.6088, 0.8901, 0.1674], ["Si", 0.32, 0.1472, 0.8405], ["Si", 0.6696, 0.2191, 0.1227], ["N", 0.1818, 0.71, 0.1362], ["O", 0.4257, 0.4641, 0.0566], ["O", 0.7711, 0.251, 0.1908], ["O", 0.1616, 0.2759, 0.0354], ["O", 0.609, 0.6957, 0.0871], ["O", 0.4909, 0.5791, 0.4232], ["Si", 0.7828, 0.5204, 0.7848], ["O", 0.9402, 0.2797, 0.0301], ["Si", 0.6954, 0.9766, 0.2114], ["Si", 0.109, 0.917, 0.3886], ["N", 0.5069, 0.8205, 0.9698], ["O", 0.9323, 0.1858, 0.667], ["O", 0.2645, 0.2025, 0.3694], ["O", 0.06, 0.6249, 0.9531], ["O", 0.2723, 0.0505, 0.7702], ["Si", 0.2089, 0.8201, 0.6068], ["O", 0.0247, 0.0095, 0.4252], ["Si", 0.071, 0.7226, 0.2309], ["Ga", 0.9573, 0.8933, 0.1714], ["O", 0.7744, 0.4586, 0.6728], ["Si", 0.6227, 0.3651, 0.8988], ["N", 0.4709, 0.3027, 0.6308], ["Si", 0.2078, 0.5748, 0.6448], ["O", 0.8495, 0.1312, 0.4429], ["O", 0.5344, 0.7515, 0.7482], ["O", 0.053, 0.1507, 0.908], ["O", 0.3138, 0.9028, 0.6125], ["Si", 0.7329, 0.0253, 0.9754], ["O", 0.0646, 0.3647, 0.8643], ["O", 0.2428, 0.7004, 0.6516], ["Si", 0.5789, 0.5804, 0.5202], ["O", 0.7132, 0.6328, 0.7631], ["O", 0.6335, 0.0353, 0.3093], ["O", 0.6074, 0.1264, 0.6828], ["N", 0.6085, 0.3048, 0.0291], ["Si", 0.0924, 0.4703, 0.2379], ["O", 0.2749, 0.2603, 0.792], ["N", 0.303, 0.5777, 0.316], ["Ga", 0.8378, 0.2182, 0.5539], ["O", 0.2937, 0.472, 0.903], ["O", 0.1097, 0.5589, 0.7474], ["Si", 0.9807, 0.0426, 0.9423], ["O", 0.1209, 0.822, 0.9372], ["O", 0.5574, 0.2073, 0.2067], ["O", 0.0066, 0.9928, 0.0632], ["Si", 0.2859, 0.9298, 0.7405], ["O", 0.3502, 0.2809, 0.1017], ["Si", 0.5578, 0.0692, 0.7955], ["Si", 0.025, 0.4471, 0.7649], ["N", 0.9817, 0.7555, 0.7734], ["O", 0.3912, 0.6555, 0.1204], ["N", 0.0778, 0.5956, 0.3047], ["N", 0.9792, 0.7509, 0.1228]]}, "run_times": ["r²SCAN and HSE06 on the channel's crystal in our DFT code (8 atoms): 8 s on 16 vCPUs (Intel Xeon).", "melt, quench and vibrations of the glass with PET-MAD, 6 runs (120 atoms): 1,147 to 1,505 s each on 4 vCPUs (Intel Xeon).", "r²SCAN relaxation of the glass in our DFT code, 6 runs (120 atoms): 167 to 395 s each on 16 vCPUs (AMD EPYC).", "levels of the glass in our DFT code, once with HSE06 and twice with dielectric-dependent PBE0, 6 runs (120 atoms): 233 to 493 s each on 16 vCPUs (AMD EPYC, Intel Xeon).", "melt and quench of the insulator on the channel with PET-MAD, 10 runs (288 atoms): 742 to 2,166 s each on 16 vCPUs (AMD EPYC, Intel Xeon).", "r²SCAN relaxation of the stack in our DFT code, 10 runs (384 atoms): 125 to 421 s each on 16 vCPUs (AMD EPYC, Intel Xeon)."]}